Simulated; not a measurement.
{"formula": "PtTeS", "space_group": "C2/m", "property": "optical response and colour of a metal", "method": {"name": "r²SCAN+rVV10", "program": "dft", "known_error": "In our tests on 21 metals, its reflectance near 633 nm missed the measured one by 4 percentage points in the median, but by 19 to 28 in copper, TiN and AuAl₂, and in an earlier test by 38 in VN."}, "notes": ["The spectrum is that of independent particles, without local fields or spin–orbit coupling. The free electrons' damping isn't calculated, but taken as 0.1 eV. The transitions between bands are smeared by 0.1 eV, and their lifetimes, which would smooth peaks and dips, are left out.", "A reflectance is a flat surface's at normal incidence, and the colour is that of its mirror reflection in daylight. They and ε are means over polarisations. The film is free-standing and has that mean ε, and the sunlight is AM1.5G. The sphere is far smaller than the wavelength, and a value for a range is a mean over photon energy. The dip is the lowest clear local minimum from 390 to 750 nm, and its place is only rough.", "Local fields would change ε most for light polarised perpendicular to its layers.", "The lowest plasmon is taken as the first energy at which ε₁ rises through zero with an ε₂ under 2, or under 5 if that zero is sharp. The strongest peak of energy loss can lie far higher. Over 8 eV ε₁ often grazes zero, so the plasmon can be many eV wide, and another zero could have counted. Its energy hasn't been tested against measurement."], "structure": {"cell": {"a": 12.067, "b": 3.815, "c": 6.567, "beta": 120.87}, "sites": [["Pt", "4i", 0.2496, 0, 0.2639], ["Te", "4i", 0.1166, 0, 0.7922], ["S", "4i", 0.3671, 0, 0.6954]], "relaxed_in": "r²SCAN+rVV10", "starting_structure": "a calculated one from the Alexandria database"}, "values": {"unscreened_plasma_energy_of_free_electrons_eV": 1.79, "least_unscreened_plasma_energy_over_polarisations_eV": 1.62, "polarisation_of_plasmon_and_onset": "in the direction in which the crystal conducts best", "lowest_plasmon_eV": 20.28, "interband_onset_eV": null, "reflectance_percent": {"450 nm": 56, "550 nm": 52, "633 nm": 51, "650 nm": 51}, "permittivity_at_633_nm": {"ε1": 8.3, "ε2": 22}, "dip_in_reflectance": {"wavelength_nm": 690, "reflectance_percent": 50}, "interband_ε2": {"0.5 eV": 7.6, "0.75 eV": 15, "1 eV": 21, "1.25 eV": 35, "1.5 eV": 30, "2 eV": 22, "3 eV": 16, "5 eV": 7.2}, "colour_CIELAB": {"L*": 78, "a*": -1, "b*": -3, "C*": 3}, "sunlight_absorbed_by_an_opaque_piece_percent": 46, "daylight_through_a_10_nm_film_percent": 19, "width_of_hyperbolic_range_eV": 0.0, "absorption_of_a_small_sphere_in_water_um2_per_um3": {"400 to 700 nm": 11, "700 to 1350 nm": 3.6}, "mean_interband_ε2_from_800_to_2500_nm": 23}, "ground_state": {"method": "r²SCAN+rVV10", "program": "dft", "energy_above_hull_meV_per_atom": 36, "magnetic_order": "none"}, "notes_on_the_results": {"notes": ["The free electrons' plasma energy is 1.79 eV (2.0 along b, 1.8 at 8° from a and 1.6 nearly perpendicular to the ab plane). The plasmon is given for light polarised in the direction in which the crystal conducts best. That polarisation's ε₁ first rises through zero at 0.30 eV, but with an ε₂ of 20 that is too damped to count as a plasmon. The lowest zero that is sharp, or has little loss, is the plasmon at 20.28 eV.", "Up to 8 eV, the mean ε₂ of the transitions between bands has local peaks of 38 at 1.3 eV and 7.3 at 5.1 eV. For light polarised in the direction in which the crystal conducts best, the ε₂ of the transitions between bands is already over 1 at 0.3 eV, the lowest energy that is looked at, so no onset is given. A clear window, in which it stays under 1 just above the plasmon, is looked for only where the plasmon lies under 5 eV.", "At 633 nm, by axis, ε is 6.7 + 24i along b, 8.4 + 28i at 11° from c and 9.8 + 15i at 20° from a. Depending on the polarisation, the reflectance runs from 43 to 55%, a contrast of 12 points.", "Between 0.5 and 5 eV, a small sphere of it in water absorbs with its most prominent peak at 4.12 eV, where its cross-section for each volume is 68 μm² per μm³ and ε is −1.8 + 5.7i for the polarisation that absorbs most. The sphere's plasmon needs ε₁ near −3.5 and a small ε₂.", "From 6.47 eV to 6.98 eV, ε₁ is negative for one polarisation and positive for another, and that is the widest of several such stretches. But to count as hyperbolic it has to be larger in size than ε₂ in both, and no such range is 0.05 eV wide. Within that stretch it comes nearest at 6.72 eV, where ε is −0.40 + 5.4i nearly perpendicular to the bc plane and 1.2 + 7.3i at 3° from c."]}, "run_times": {"this_property": ["r²SCAN+rVV10 single point with independent-particle optics (6 atoms, 525 k-points, 89 bands, k·p interpolation between the k-points): 97 s on 4 vCPUs (AMD EPYC)."]}}